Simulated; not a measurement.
{"formula": "GdCd2", "space_group": "P6/mmm", "property": "magnetic ground state among collinear orders", "method": {"name": "r²SCAN", "program": "dft", "known_error": "On compounds whose moments are Gd's in our tests, it told rightly whether a magnet has a net moment or is an antiferromagnet in 74 of 88, and gave a net moment to 14 of the 68 antiferromagnets. Its competing phases and elements may have used one too. Put on one zero, their energies agreed within 0.13 meV per atom in nine of ten, but about one magnetic run in fifty ended in another state."}, "notes": ["The moments are spins alone, and a site's is that within a sphere whose radius is about 0.4 of its atom's shortest bond.", "The polarisation is averaged over about 0.1 eV.", "r²SCAN can choose the wrong magnetic order in a metal."], "caution": "Some of these results are doubtful; see the notes after them.", "values": {"magnetic_order": "ferromagnetic", "kind_of_order_is_decided_in_this_method": true, "net_moment_μB_per_formula_unit": 7.74, "magnetisation_T": 1.22, "site_moments_μB": {"Gd": 7.36}, "spin_polarisation_at_fermi_level_percent": 26, "list_of_orders": [{"order": "parallel spins", "energy_meV_per_magnetic_atom": 0}, {"order": "spins opposed in none of the Gd–Gd pairs at 3.45 Å and 1/3 at 4.97 Å", "energy_meV_per_magnetic_atom": 4.3}, {"order": "spins opposed in none of the Gd–Gd pairs at 3.45 Å and 2/3 at 4.97 Å", "energy_meV_per_magnetic_atom": 19.1}, {"order": "spins opposed in half of the Gd–Gd pairs at 3.45 Å and 2/3 at 4.97 Å", "energy_meV_per_magnetic_atom": 37}, {"order": "spins opposed in all of the Gd–Gd pairs at 3.45 Å and 2/3 at 4.97 Å", "energy_meV_per_magnetic_atom": 90}]}, "structure": {"cell": {"a": 4.962, "c": 3.464}, "sites": [["Gd", "1a", 0, 0, 0], ["Cd", "2d", "1/3", "2/3", 0.5]], "relaxed_in": "r²SCAN", "starting_structure": "a calculated one from the Materials Project"}, "ground_state": {"method": "r²SCAN", "program": "dft", "energy_above_hull_meV_per_atom": 0}, "notes_on_the_results": {"notes": ["By their coarse meshes of k-points, the list's energies can be several meV off.", "This is the lowest state found from seven collinear starts. The list's distances and energies, per Gd, are from rougher runs with fewer k-points, on the structure relaxed from parallel spins. With the two compared states relaxed and with the full k-points, the best other state lies 6.9 meV per Gd higher. The list leaves out further states, from +42 up."]}}